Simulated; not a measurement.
{"formula": "KCdBr2Cl", "space_group": "P2_1/m", "property": "electric field gradients and quadrupole couplings", "method": {"name": "r²SCAN+rVV10", "program": "dft", "known_error": "In our tests on 74 crystals, 83 quadrupole couplings of various elements lay typically 10% from the measured ones, and within 25% four times in five, though small ones can be far off."}, "notes": ["The gradients are for atoms at rest. Vzz is the tensor's principal value of largest size. A coupling is the size of eQVzz/h, for the isotope's tabulated quadrupole moment Q (Stone, IAEA, INDC(NDS)-0833, 2021). A site's number counts its element's sites in the structure's order.", "The remaining notes are on the crystal's structure and ground state.", "The gap of a halide in r²SCAN+rVV10 is typically 25 to 35% too narrow, by our tests."], "caution": "Some of these results are doubtful; see the notes after them.", "values": {"sites": {"K": {"Vzz_1e21_V_per_m2": -1.29, "asymmetry": 0.71, "isotope": "39K", "quadrupole_coupling_size_MHz": 1.89, "highest_NQR_line_MHz": 1.02}, "Cd": {"Vzz_1e21_V_per_m2": -5.98, "asymmetry": 0.6}, "Br1": {"Vzz_1e21_V_per_m2": -14.0, "asymmetry": 0.7, "isotope": "79Br", "quadrupole_coupling_size_MHz": 105, "highest_NQR_line_MHz": 56.6}, "Br2": {"Vzz_1e21_V_per_m2": -3.88, "asymmetry": 0.92, "isotope": "79Br", "quadrupole_coupling_size_MHz": 29.0, "highest_NQR_line_MHz": 16.4}, "Cl": {"Vzz_1e21_V_per_m2": 10.3, "asymmetry": 0.14, "Vzz_axis": "towards a neighbouring Cd", "isotope": "35Cl", "quadrupole_coupling_size_MHz": 20.4, "highest_NQR_line_MHz": 10.2}}}, "structure": {"cell": {"a": 8.568, "b": 4.187, "c": 8.387, "beta": 99.31}, "sites": [["K", "2e", 0.1962, 0.25, 0.36], ["Cd", "2e", 0.3457, 0.25, 0.8311], ["Br", "2e", 0.5986, 0.25, 0.3706], ["Br", "2e", 0.6743, 0.25, 0.9388], ["Cl", "2e", 0.0584, 0.25, 0.7137]], "relaxed_in": "r²SCAN+rVV10", "starting_structure": "a calculated one from the Alexandria database"}, "ground_state": {"method": "r²SCAN+rVV10", "program": "dft", "energy_above_hull_meV_per_atom": 40, "magnetic_order": "none"}, "notes_on_the_results": {"notes": ["By Löwdin's projections, Cl's p orbital along the axis of Vzz holds 1.83 electrons, and the two across it 1.96 each on average. These counts move charge from anions to cations, so they compare only between sites with like neighbours, and to about 0.03 electron. In our tests an imbalance of under 0.2 electron followed the gradient poorly.", "Where the asymmetry is near 1, Vzz's sign and axis say little."]}, "run_times": {"this_property": ["r²SCAN+rVV10 single point with electric field gradients (10 atoms, 140 k-points): 9 s on 16 vCPUs (Intel Xeon).", "r²SCAN+rVV10 single point (10 atoms, 140 k-points): 11 s on 16 vCPUs (Intel Xeon).", "Together these used 5.3 vCPU-minutes."]}}